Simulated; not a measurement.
{"formula": "C8H16BrCoN4O5", "space_group": "P2_1/m", "property": "orbital make-up of the electronic states", "method": {"name": "r²SCAN+rVV10, with Löwdin's projections of the states", "program": "our DFT code", "known_error": "In our tests on 61 crystals, our DFT code and VASP agreed within 0.05 eV on a centre and 1 point on a share nine times in ten, but another choice of orbitals often changes a share by 10 to 60% of itself, and typically moves a centre by 0.1 eV, or by 0.3 for an early metal's d and 0.7 for a metal's p."}, "notes": ["Our DFT code projects the states on free atoms' orbitals, made orthogonal by Löwdin's method, and our own script averages over energy, so counts and shares are approximate.", "A shell's centre is the mean energy of the middle 80% of its filled states, over all its element's atoms, and its marks are the means around their 10% and 90% points. Its count includes its share of the bonds, so a formally empty shell has one too.", "What a shell has below the lowest energy that is counted, as in the 2s bands of N, O and F, is left out, so its count can be short.", "Energies are from the valence-band top, and states are counted down to −12 eV. A shell may have gaps between its marks, so its centre is a mean and needn't be a level. Weight in a distant band can pull a mark far out, and the centre too.", "The shares of the highest filled and the lowest empty state are means over any states that are degenerate with them. Those within 0.3 eV can differ, since a flatter band nearby can outweigh that state.", "The rest of the states lies in shells that aren't named, such as most elements' outer s, or in no orbital, as between the atoms. Most metals' empty p shells aren't projected on, so their neighbours' counts and shares take in part of that weight.", "These states are calculated without spin–orbit coupling, which would split Br 4p."], "caution": "The crystal's structure or ground state is in some doubt; see the notes after the results.", "structure": {"cell": {"a": 7.432, "b": 8.656, "c": 10.565, "beta": 93.25}, "sites": [["N", "4f", 0.0297, 0.1072, 0.2937], ["N", "4f", 0.1961, 0.6067, 0.936], ["H", "4f", 0.0665, 0.0592, 0.7998], ["H", "4f", 0.1408, 0.1588, 0.03], ["H", "4f", 0.2269, 0.5489, 0.4621], ["H", "4f", 0.2236, 0.1056, 0.5711], ["H", "4f", 0.3394, 0.6015, 0.2253], ["H", "4f", 0.3931, 0.0988, 0.4606], ["H", "4f", 0.3775, 0.0483, 0.1163], ["H", "4f", 0.4672, 0.1052, 0.8643], ["Co", "2e", 0.9121, 0.25, 0.1788], ["C", "4f", 0.1367, 0.1655, 0.382], ["C", "4f", 0.2509, 0.0743, 0.474], ["C", "4f", 0.2894, 0.6659, 0.0322], ["C", "4f", 0.3896, 0.5753, 0.1325], ["O", "2e", 0.1293, 0.25, 0.0878], ["O", "4f", 0.0163, 0.5474, 0.2823], ["O", "4f", 0.177, 0.0436, 0.9187], ["Br", "2e", 0.6498, 0.25, 0.2973]], "relaxed_in": "r²SCAN+rVV10", "starting_structure": "a measured one from the Crystallography Open Database"}, "values": {"filled_shells": {"N 2p": {"electrons_per_atom": 3.1, "centre_eV": -6.3, "lower_mark_eV": -9.4, "upper_mark_eV": -1.7}, "H 1s": {"electrons_per_atom": 0.6, "centre_eV": -5.96, "lower_mark_eV": -9.7, "upper_mark_eV": -4.0}, "Co 3d": {"electrons_per_atom": 7.4, "centre_eV": -2.03, "lower_mark_eV": -5.6, "upper_mark_eV": -0.7}, "C 2p": {"electrons_per_atom": 2.8, "centre_eV": -5.58, "lower_mark_eV": -8.9, "upper_mark_eV": -2.6}, "O 2p": {"electrons_per_atom": 4.6, "centre_eV": -5.02, "lower_mark_eV": -9.4, "upper_mark_eV": -1.3}, "Br 4p": {"electrons_per_atom": 5.5, "centre_eV": -1.71, "lower_mark_eV": -3.2, "upper_mark_eV": -0.9}}, "shares_within_0.3_eV_of_the_valence_band_top_percent": {"O 2p": 38, "N 2p": 23, "C 2p": 19, "Co 3d": 16, "H 1s": 2, "the rest": 1}, "shares_within_0.3_eV_of_the_conduction_band_bottom_percent": {"Co 3d": 58, "Br 4p": 15, "O 2p": 10, "N 2p": 6, "C 2p": 1, "H 1s": 1, "the rest": 8}, "shares_of_the_highest_filled_state_percent": {"O 2p": 41, "N 2p": 24, "C 2p": 19, "Co 3d": 13, "H 1s": 2, "the rest": 1}, "shares_of_the_lowest_empty_state_percent": {"Co 3d": 59, "Br 4p": 16, "O 2p": 9, "N 2p": 5, "H 1s": 1, "C 2p": 1, "the rest": 8}}, "ground_state": {"method": "r²SCAN+rVV10", "program": "our DFT code", "energy_above_hull_meV_per_atom": 322, "magnetic_order": "none"}, "notes_on_the_results": {"notes": ["The remaining notes are on the crystal's structure and ground state.", "In our tests on crystals of molecules, so narrow a gap in r²SCAN+rVV10 was typically 40 to 50% narrower than HSE06's."]}, "run_times": {"this_property": ["Our DFT code, r²SCAN+rVV10 single point with density of states (70 atoms, 36 k-points, 336-point k-mesh for the density of states): 2.6 min on 16 vCPUs (Intel Xeon)."]}}